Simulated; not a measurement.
{"formula": "BaF3", "space_group": "R-3m", "property": "orbital make-up of the electronic states", "method": {"name": "r²SCAN, with Löwdin's projections of the states", "program": "our DFT code", "known_error": "In our tests on 61 crystals, our DFT code and VASP agreed within 0.05 eV on a centre and 1 point on a share nine times in ten, but another choice of orbitals often changes a share by 10 to 60% of itself, and typically moves a centre by 0.1 eV, or by 0.3 for an early metal's d and 0.7 for a metal's p."}, "notes": ["Our DFT code projects the states on free atoms' orbitals, made orthogonal by Löwdin's method, and our own script averages over energy, so counts and shares are approximate.", "A shell's centre is the mean energy of the middle 80% of its filled states, over all its element's atoms, and its marks are the means around their 10% and 90% points. Its count includes its share of the bonds, so a formally empty shell has one too.", "What a shell has below the lowest energy that is counted, as in the 2s bands of N, O and F, is left out, so its count can be short.", "Energies are from the valence-band top, and states are counted down to −12 eV, or −17 for Ba 5p. A shell may have gaps between its marks, so its centre is a mean and needn't be a level. Weight in a distant band can pull a mark far out, and the centre too.", "The shares of the highest filled and the lowest empty state are means over any states that are degenerate with them. Those within 0.3 eV can differ, since a flatter band nearby can outweigh that state.", "The rest of the states lies in shells that aren't named, such as most elements' outer s, or in no orbital, as between the atoms. Most metals' empty p shells aren't projected on, so their neighbours' counts and shares take in part of that weight.", "The empty d shell of Ba is projected on for the shares, and not for the counts.", "The d shell of Ba is wide enough to take in part of the neighbours' states, so its weight in the filled states can be too high.", "These states are calculated without spin–orbit coupling, which would split Ba 5p.", "The remaining notes are on the crystal's structure and ground state.", "Where the moments lie on non-metals, the gap in r²SCAN can be far narrower than a hybrid functional's.", "r²SCAN can choose the wrong magnetic order, or give one to a crystal that really has none."], "caution": "The crystal's structure or ground state is in some doubt; see the notes after the results.", "values": {"filled_shells": {"Ba 5p": {"electrons_per_atom": 5.9, "centre_eV": -8.08, "lower_mark_eV": -8.3, "upper_mark_eV": -6.8}, "F 2p": {"electrons_per_atom": 5.6, "centre_eV": -1.04, "lower_mark_eV": -2.7, "upper_mark_eV": -0.2}}, "shares_within_0.3_eV_of_the_valence_band_top_percent": {"F 2p": 96, "Ba 5d": 1, "the rest": 3}, "shares_within_0.3_eV_of_the_conduction_band_bottom_percent": {"F 2p": 97, "Ba 5d": 1, "the rest": 2}, "shares_of_the_highest_filled_state_percent": {"F 2p": 96, "Ba 5d": 1, "the rest": 3}, "shares_of_the_lowest_empty_state_percent": {"F 2p": 96, "Ba 5d": 1, "the rest": 3}}, "structure": {"cell": {"a": 4.618, "c": 9.786}, "sites": [["Ba", "3a", 0, 0, 0], ["F", "3b", 0, 0, 0.5], ["F", "6c", 0, 0, 0.2732]], "relaxed_in": "r²SCAN", "starting_structure": "a calculated one from the Materials Project"}, "ground_state": {"method": "r²SCAN", "program": "our DFT code", "energy_above_hull_meV_per_atom": 13, "magnetic_order": "antiferromagnetic", "kind_of_order_is_decided_in_this_method": false}, "notes_on_the_results": {"notes": ["The highest energy at which Ba 5p holds most of the states is −7.78 eV, and the next band begins 3.90 eV above that.", "The remaining notes are on the crystal's structure and ground state.", "The crystal's relaxation began in space group I4/mmm with 4 atoms in the primitive cell, and didn't keep that symmetry.", "The magnetic order is undecided, since the lowest states are too close to rank with confidence.", "The gap depends on the order: in r²SCAN and on the same k-points, another state, with a net moment of 1.0 μB per formula unit, has a gap that is 0.25 eV narrower."]}, "run_times": {"this_property": ["Our DFT code, r²SCAN single point with density of states, 2 runs (8 atoms, 7×7×7 k-mesh, 15×15×15 k-mesh for the density of states, spin-polarised): 27 to 29 s each on 16 vCPUs (AMD EPYC).", "Of these, the runs added for the analysis of the shells (methods run: r²SCAN) used 7.2 vCPU-minutes.", "Of these, the runs added for the analysis of the band edges (methods run: r²SCAN) used 7.7 vCPU-minutes.", "A calculation may also rest on runs that weren't added for it."]}}